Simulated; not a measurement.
{"material": "amorphous Ti₀.₇Sc₀.₃O₁.₅₉N₀.₁₈ on monolayer MoS₂", "family": "amorphous insulators on monolayer channels", "design": {"channel": "MoS2", "host": "Ti", "guest": "Sc", "share": 0.3, "nitrogen": 0.1}, "what": "band alignment of amorphous Ti₀.₇Sc₀.₃O₁.₅₉N₀.₁₈ and monolayer MoS₂, as the mean of 16 stacks", "method": "A stack is periodic, with one perfect trigonal prismatic sheet of 12 formula units between the two faces of a film of the insulator. The film was melted and quenched alone by the learned potential PET-MAD, with every mass set to 25 u, and four hydrogens on each face, which extra anions balance (two H₂O in an oxide). Restraints kept it within 21 Å, the anions apart, and each hydrogen on an anion near its face. That potential, with D3's dispersion, laid the sheet on the film and set the stack's height. Then r²SCAN+rVV10 relaxed its atoms for up to about eight steps at Γ, and r²SCAN at one other k-point lined up the sheet and the film's middle by the potentials at their atoms. The insulator's edges are medians over 6 cells of the glass alone, which PET-MAD quenched and r²SCAN relaxed. They are from PBE0 with 1/ε∞ of exact exchange, in one snapshot of PET-MAD's zero-point and 300 K vibrations. The sheet is cut from the 2H crystal, as r²SCAN+rVV10 relaxes that. Its edges are the free sheet's in HSE06, each moved as spin–orbit coupling moves r²SCAN's. The code is our DFT code, but for the crystal, the spin–orbit shifts and the glass's ε∞, which are VASP's. VASP is version 6.6.1, in our patched build r9 for the channel, and our patched build r10 for the permittivity. Stacks and cells of the glass are tested by their structures, with limits of our own, and those that fail are left out of the means. A stack fails if its film flew apart in the melt, if its film is polarised, if it holds a molecule of N₂, or if it partly crystallised. A cell of the glass fails for either of the last two reasons, and also counts as partly crystallised if neighbouring cations' bond-order vectors q₆ overlap by over 0.5 on average. One with a bond between two anions is also run in r²SCAN on 2×2×2 k-points, and fails unless it has a gap of at least 0.5 eV there. Any that fail several tests are counted under only one. The method's own check against measurements was made without these tests. A film counts as polarised if its ions' formal charges, such as −2 for O, add up to a dipole of over 15 e Å, or if its potential varies by over 1 eV with depth. That potential is r²SCAN's at the atoms, less the bulk glass's, averaged over each of six layers 3 Å deep, and without the part that the two surfaces share in the median of this design's films. In 4 of the 6 cells of the glass that count, the conduction edge passes over a different number of empty levels in the snapshot than at rest, so its shift with the vibrations is partly a change of level. PET-MAD gives forces in two ways, as the gradient of its energy and by a quicker direct prediction, which needn't agree with it. The glass alone was quenched with the gradient. The stacks, and the glasses in the method's own check against measurements, were quenched with the direct forces. The optical permittivity is from r²SCAN in VASP.", "check_against_measurements": {"summary": "This method failed its check, against 20 barriers for holes by photoemission on MoS₂ and WS₂ of one or more layers. A change of insulator was 1.31 eV off (root mean square), where 0.5 was allowed and predicting no change gives 1.28. The values were 1.0 eV off, and the worst, one each of TiO₂ and ZnO, 2.5 eV. Three changes of channel on silica were 0.95 eV off, against 0.57. Six conduction edges by internal photoemission were from 0.4 eV too low to 1.4 eV too high. These figures are from before hydrogen was tethered to the anions in the melt. The channel's gap, which the barrier for electrons subtracts, is unchecked, as are the density, the permittivity and the bonds.", "properties": {}}, "caveats": ["A stack has a gap if r²SCAN gives it over 0.3 eV at its one k-point. The others are averaged in, and the mean is unsound if they are the majority.", "By our own rule, a cell is partly crystallised if its cations' strongest Bragg peak is over half a perfect crystal's. Glassy ones have 0.15 to 0.4 of it, and some lie between.", "The hybrid's gaps of these glasses can miss those of real films by about 2 eV either way. Silica's is 9.9 eV against a measured 8.9 (Afanas'ev and Stesmans, 2000).", "The quick quench leaves defects in some films, such as molecules of water, or silicon with under four anions."], "caution": "Some of these results are doubtful; see the notes after them.", "against_photoemission": "This very pair wasn't compared. In the check's TiO₂ on monolayer MoS₂, the barrier for holes is within 0.1 eV of one group's measured value. In the check's TiO₂ on multilayer MoS₂, the barrier for holes is 2.49 eV above one group's measured value. Those two groups' measurements conflict by about 2.5 eV, once the calculated change with thickness is allowed for. Nitrogen moves the valence edge, and this design may miss by another amount.", "percent_of_stacks_with_a_gap": 100.0, "channel_gap_ev": 2.088, "values": {"electron_barrier_ev": 1.094, "hole_barrier_ev": 0.978, "insulator_gap_ev": 4.16, "density_g_cm3": 3.625, "optical_permittivity": 5.127}, "standard_errors_of_sampling": {"electron_barrier_ev": 0.084, "hole_barrier_ev": 0.073, "insulator_gap_ev": 0.086, "density_g_cm3": 0.039, "optical_permittivity": 0.072}, "standard_deviation_between_stacks_ev": 0.192, "with_the_glass_edges_from": {"r2scan": {"electron_barrier_ev": 0.407, "hole_barrier_ev": 0.464}, "hse06": {"electron_barrier_ev": 0.912, "hole_barrier_ev": 0.981}, "dielectric_dependent_pbe0_at_rest": {"electron_barrier_ev": 1.077, "hole_barrier_ev": 1.077}}, "tests_of_the_structures": {"stacks": {"calculated": 16, "passed": 16}, "cells_of_the_glass": {"calculated": 6, "passed": 6}}, "estimate_for_four_sheets": {"how": "No such stack was calculated. Four free sheets' edges are placed by the potentials at their outermost sheet's atoms, in the monolayer's line-up. They are from a 6×6 k-mesh, which can widen the gap by about 0.1 eV.", "electron_barrier_ev": 1.102, "hole_barrier_ev": 1.518, "channel_gap_ev": 1.541}, "definitions": "The barrier for holes is the channel's valence edge less the insulator's, and that for electrons is the insulator's conduction edge less the channel's. By our own rule, the glass's valence edge passes over one filled level for every 20 anions, which in oxides usually puts it 0.2 to 0.7 eV under the highest, and with nitrogen can put it further. Its conduction edge passes over up to as many empty levels that are spread over fewer than ten atoms.", "notes_on_the_results": {"caveats": ["The barriers rest on the dipoles of the film's faces, which the potential and the assumed amount of hydrogen set, and the standard errors leave that out. The potential feels no long-range field, and nothing keeps a film unpolarised. So a stack's barriers are for the film's middle, between faces whose own can differ by up to 1 eV in the stacks that count. An insulator that is grown on a sheet may meet it quite differently, and its screening of the sheet's gap isn't included."]}, "run_times": ["r²SCAN and HSE06 on the channel in our DFT code, 2 runs (3 to 12 atoms): 8 to 30 s each on 16 vCPUs (AMD EPYC, Intel Xeon).", "melt and quench of the film with PET-MAD, 16 runs (130 atoms): 1,699 to 2,487 s each on 4 vCPUs (AMD EPYC).", "relaxation of the sheet on the film with PET-MAD and D3, 16 runs (166 atoms): 475 to 849 s each on 4 vCPUs (AMD EPYC).", "r²SCAN+rVV10 relaxation of the stack in our DFT code, 16 runs (166 atoms): 68 to 219 s each on 16 vCPUs (AMD EPYC, Intel Xeon).", "melt, quench and vibrations of the glass with PET-MAD, on its energy's gradient, 6 runs (102 atoms): 2,714 to 4,070 s each on 4 vCPUs (AMD EPYC).", "r²SCAN relaxation of the glass in our DFT code, 6 runs (102 atoms): 186 to 456 s each on 16 vCPUs (AMD EPYC, Intel Xeon).", "levels of the glass in our DFT code, once with HSE06 and twice with dielectric-dependent PBE0, 6 runs (102 atoms): 297 to 1,147 s each on 16 vCPUs (AMD EPYC, Intel Xeon)."]}